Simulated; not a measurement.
{"material": "amorphous Al₂O₃ on monolayer MoSe₂", "family": "amorphous insulators on monolayer channels", "design": {"channel": "MoSe2", "host": "Al", "guest": null, "share": 0.5, "nitrogen": 0}, "what": "one periodic stack of amorphous Al₂O₃ and monolayer MoSe₂, with two interfaces", "formula": "Al58Mo12H8O91Se24", "method": "A stack is periodic, with one perfect trigonal prismatic sheet of 12 formula units between the two faces of a film of the insulator. The film was melted and quenched alone by the learned potential PET-MAD, with every mass set to 25 u, and four hydrogens on each face, which extra anions balance (two H₂O in an oxide). Restraints kept it within 21 Å, the anions apart, and each hydrogen on an anion near its face. That potential, with D3's dispersion, laid the sheet on the film and set the stack's height. Then r²SCAN+rVV10 relaxed its atoms for up to about eight steps at Γ, and r²SCAN at one other k-point lined up the sheet and the film's middle by the potentials at their atoms. The insulator's edges are medians over 6 cells of the glass alone, which PET-MAD quenched and r²SCAN relaxed. They are from PBE0 with 1/ε∞ of exact exchange, in one snapshot of PET-MAD's zero-point and 300 K vibrations. The sheet is cut from the 2H crystal, as r²SCAN+rVV10 relaxes that. Its edges are the free sheet's in HSE06, each moved as spin–orbit coupling moves r²SCAN's. The code is our DFT code, but for the crystal, the spin–orbit shifts and the glass's ε∞, which are VASP's.", "check_against_measurements": {"summary": "This method failed its check, against 20 barriers for holes by photoemission on MoS₂ and WS₂ of one or more layers. A change of insulator was 1.31 eV off (root mean square), where 0.5 was allowed and predicting no change gives 1.28. The values were 1.0 eV off, and the worst, one each of TiO₂ and ZnO, 2.5 eV. Three changes of channel on silica were 0.95 eV off, against 0.57. Six conduction edges by internal photoemission were from 0.4 eV too low to 1.4 eV too high. These figures are from before hydrogen was tethered to the anions in the melt. The channel's gap, which the barrier for electrons subtracts, is unchecked, as are the density, the permittivity and the bonds.", "properties": {}}, "caveats": ["The barriers rest on the dipoles of the film's faces, which the potential and the assumed amount of hydrogen set, and the standard errors leave that out. The potential feels no long-range field, and nothing keeps a film unpolarised. So a stack's barriers are for the film's middle, between faces whose own can differ by 2 eV. An insulator that is grown on a sheet may meet it quite differently, and its screening of the sheet's gap isn't included.", "A stack has a gap if r²SCAN gives it over 0.3 eV at its one k-point. The others are averaged in, and the mean is unsound if they are the majority.", "By our own rule, a cell is partly crystallised if its cations' strongest Bragg peak is over half a perfect crystal's. Glassy ones have 0.15 to 0.4 of it, and some lie between.", "The hybrid's gaps of these glasses can miss those of real films by about 2 eV either way. Silica's is 9.9 eV against a measured 8.9 (Afanas'ev and Stesmans, 2000).", "The quick quench leaves defects in some films, such as molecules of water, or silicon with under four anions."], "this_stack": {"electron_barrier_ev": 1.311, "hole_barrier_ev": 4.14, "r2scan_gap_at_one_k_point_ev": 2.003}, "mean_of_all_stacks": {"electron_barrier_ev": 1.674, "hole_barrier_ev": 3.777, "percent_with_a_gap": 100.0}, "partly_crystallised": false, "strongest_bragg_peak_of_the_cations": 0.187, "closest_pair_across_without_hydrogen": {"atoms": "Se–O", "angstrom": 2.94}, "hydrogens_on_no_anion": 0, "quench_ps": 13.8, "structure_from_learned_potential": {"lattice_angstrom": [[11.46, 0.0, 0.0], [-5.73, 9.924, 0.0], [0.0, 0.0, 26.453]], "sites_fractional": [["Mo", 0.1731, 0.6755, 0.0576], ["Se", 0.8396, 0.3425, 0.9942], ["Se", 0.8409, 0.3412, 0.1197], ["Mo", 0.3423, 0.0086, 0.0583], ["Se", 0.005, 0.6767, 0.9967], ["Se", 0.0065, 0.6755, 0.1209], ["Mo", 0.1745, 0.177, 0.057], ["Se", 0.8406, 0.8406, 0.9947], ["Se", 0.8384, 0.8428, 0.1201], ["Mo", 0.3403, 0.5091, 0.0573], ["Se", 0.0078, 0.1752, 0.9936], ["Se", 0.0051, 0.1742, 0.1183], ["Mo", 0.5066, 0.8415, 0.057], ["Se", 0.1736, 0.5095, 0.9943], ["Se", 0.1719, 0.5077, 0.1194], ["Mo", 0.5065, 0.3419, 0.0582], ["Se", 0.1756, 0.0084, 0.9968], ["Se", 0.175, 0.0111, 0.12], ["Mo", 0.6729, 0.6757, 0.0576], ["Se", 0.3421, 0.3433, 0.9952], ["Se", 0.3391, 0.3426, 0.1202], ["Mo", 0.8394, 0.0075, 0.0563], ["Se", 0.507, 0.675, 0.9945], ["Se", 0.5061, 0.6758, 0.1198], ["Mo", 0.6736, 0.1751, 0.0571], ["Se", 0.3395, 0.842, 0.9949], ["Se", 0.3404, 0.8406, 0.1202], ["Mo", 0.8395, 0.5084, 0.0581], ["Se", 0.5063, 0.1755, 0.9953], ["Se", 0.5084, 0.1755, 0.1204], ["Mo", 0.0059, 0.8424, 0.0587], ["Se", 0.6728, 0.5082, 0.9955], ["Se", 0.6732, 0.5094, 0.1205], ["Mo", 0.0066, 0.3417, 0.0564], ["Se", 0.6728, 0.0084, 0.9941], ["Se", 0.6738, 0.0083, 0.1192], ["O", 0.5262, 0.8615, 0.6875], ["O", 0.6404, 0.8987, 0.4521], ["O", 0.8595, 0.6498, 0.3979], ["Al", 0.3838, 0.1842, 0.6686], ["Al", 0.0315, 0.5356, 0.8452], ["O", 0.4733, 0.4255, 0.5487], ["O", 0.2921, 0.0863, 0.4596], ["Al", 0.6876, 0.7056, 0.6193], ["O", 0.0569, 0.9698, 0.8906], ["Al", 0.1501, 0.1384, 0.7419], ["O", 0.2901, 0.0754, 0.5732], ["O", 0.0173, 0.3108, 0.6648], ["O", 0.8255, 0.4283, 0.4888], ["O", 0.0276, 0.5225, 0.5914], ["O", 0.9133, 0.1415, 0.4547], ["O", 0.4038, 0.5421, 0.6678], ["Al", 0.7004, 0.9176, 0.7052], ["Al", 0.2007, 0.5511, 0.5831], ["Al", 0.944, 0.7199, 0.7885], ["Al", 0.8809, 0.9576, 0.7928], ["O", 0.5017, 0.063, 0.7522], ["O", 0.8104, 0.4435, 0.6735], ["O", 0.366, 0.0819, 0.3589], ["Al", 0.6584, 0.4012, 0.6425], ["Al", 0.8506, 0.1751, 0.6714], ["O", 0.6741, 0.5747, 0.4673], ["O", 0.1746, 0.4021, 0.4276], ["Al", 0.0117, 0.2314, 0.2757], ["Al", 0.327, 0.3176, 0.8316], ["O", 0.3316, 0.2851, 0.6345], ["Al", 0.1976, 0.9992, 0.3983], ["Al", 0.9283, 0.8268, 0.3801], ["Al", 0.1756, 0.682, 0.3994], ["O", 0.9159, 0.835, 0.8223], ["Al", 0.7454, 0.1286, 0.5719], ["O", 0.9022, 0.2953, 0.2934], ["O", 0.2296, 0.4186, 0.5991], ["O", 0.4864, 0.6148, 0.4856], ["O", 0.0435, 0.8876, 0.4347], ["Al", 0.4149, 0.9582, 0.3757], ["Al", 0.8989, 0.9912, 0.6052], ["O", 0.5145, 0.0485, 0.4294], ["O", 0.4683, 0.0569, 0.5208], ["Al", 0.9041, 0.5287, 0.5464], ["Al", 0.8821, 0.2087, 0.8464], ["O", 0.7165, 0.149, 0.506], ["O", 0.9741, 0.062, 0.2866], ["O", 0.4707, 0.8627, 0.3456], ["O", 0.0928, 0.7894, 0.7542], ["Al", 0.9602, 0.8352, 0.4944], ["O", 0.7518, 0.4655, 0.5776], ["O", 0.8668, 0.3275, 0.4026], ["O", 0.0984, 0.8555, 0.6423], ["O", 0.0988, 0.2793, 0.3347], ["O", 0.2328, 0.5719, 0.5174], ["O", 0.333, 0.6905, 0.4217], ["O", 0.1107, 0.5385, 0.3537], ["Al", 0.8408, 0.2829, 0.4657], ["Al", 0.9698, 0.8995, 0.2831], ["O", 0.71, 0.3446, 0.7642], ["Al", 0.126, 0.9804, 0.6022], ["O", 0.0774, 0.9507, 0.3406], ["O", 0.3281, 0.7043, 0.6143], ["O", 0.8101, 0.6348, 0.7442], ["Al", 0.6836, 0.6786, 0.7371], ["O", 0.8488, 0.7556, 0.3172], ["Al", 0.2187, 0.0956, 0.5164], ["O", 0.842, 0.8242, 0.5929], ["O", 0.1797, 0.6191, 0.8074], ["O", 0.4463, 0.7237, 0.8444], ["O", 0.9259, 0.5617, 0.8034], ["O", 0.1698, 0.2193, 0.5008], ["O", 0.5401, 0.5195, 0.7464], ["O", 0.1905, 0.1592, 0.8054], ["Al", 0.9545, 0.4326, 0.6514], ["Al", 0.5036, 0.4628, 0.4834], ["O", 0.6908, 0.7617, 0.6816], ["O", 0.6089, 0.5265, 0.6306], ["O", 0.7182, 0.8446, 0.7671], ["O", 0.5784, 0.9991, 0.591], ["Al", 0.8548, 0.4941, 0.7393], ["O", 0.2383, 0.8553, 0.3905], ["O", 0.0725, 0.0987, 0.6227], ["O", 0.4057, 0.3953, 0.4265], ["O", 0.9274, 0.6734, 0.5104], ["O", 0.1715, 0.1508, 0.3962], ["O", 0.2408, 0.0712, 0.7085], ["Al", 0.4633, 0.1433, 0.4681], ["O", 0.2189, 0.3018, 0.7136], ["Al", 0.4958, 0.5121, 0.3742], ["O", 0.8524, 0.4931, 0.3159], ["O", 0.937, 0.0888, 0.8427], ["Al", 0.924, 0.415, 0.3466], ["O", 0.8838, 0.9633, 0.3815], ["O", 0.2814, 0.8142, 0.706], ["Al", 0.4466, 0.9587, 0.702], ["Al", 0.1054, 0.1292, 0.8642], ["Al", 0.8271, 0.5675, 0.457], ["O", 0.5844, 0.6881, 0.3936], ["Al", 0.4898, 0.8191, 0.5822], ["Al", 0.1651, 0.6712, 0.7447], ["O", 0.5597, 0.7189, 0.5892], ["O", 0.7508, 0.1077, 0.7255], ["O", 0.0081, 0.8623, 0.2258], ["Al", 0.814, 0.977, 0.4381], ["Al", 0.3593, 0.4686, 0.731], ["Al", 0.6462, 0.7229, 0.4585], ["O", 0.8028, 0.2474, 0.6209], ["Al", 0.3263, 0.6072, 0.8061], ["O", 0.3661, 0.5428, 0.3479], ["O", 0.5504, 0.2531, 0.5997], ["O", 0.3236, 0.6216, 0.7368], ["O", 0.452, 0.829, 0.5177], ["O", 0.9913, 0.372, 0.8567], ["O", 0.4682, 0.3157, 0.8123], ["O", 0.8035, 0.012, 0.6515], ["Al", 0.7768, 0.58, 0.3358], ["O", 0.534, 0.3121, 0.695], ["Al", 0.3938, 0.6902, 0.6759], ["Al", 0.1669, 0.2826, 0.6457], ["O", 0.062, 0.9612, 0.5369], ["O", 0.0266, 0.5364, 0.7116], ["O", 0.7236, 0.1452, 0.8275], ["Al", 0.5926, 0.3653, 0.5489], ["O", 0.4091, 0.041, 0.6519], ["Al", 0.0384, 0.0963, 0.3524], ["O", 0.8845, 0.0962, 0.5587], ["Al", 0.0018, 0.1953, 0.5112], ["O", 0.2361, 0.2748, 0.8887], ["Al", 0.455, 0.72, 0.3722], ["Al", 0.231, 0.2843, 0.4378], ["Al", 0.4551, 0.0755, 0.5863], ["Al", 0.38, 0.6796, 0.4847], ["O", 0.9928, 0.3453, 0.5071], ["O", 0.318, 0.4507, 0.7995], ["O", 0.092, 0.3166, 0.2227], ["O", 0.068, 0.5941, 0.4479], ["Al", 0.1105, 0.4791, 0.4705], ["Al", 0.5639, 0.3694, 0.7594], ["Al", 0.4254, 0.4577, 0.6123], ["Al", 0.1736, 0.891, 0.7001], ["Al", 0.6656, 0.1661, 0.7703], ["O", 0.6034, 0.4816, 0.3417], ["Al", 0.5649, 0.9876, 0.4851], ["O", 0.5425, 0.3125, 0.4857], ["O", 0.8168, 0.8429, 0.4738], ["O", 0.0588, 0.6484, 0.8935], ["O", 0.9771, 0.0321, 0.7399], ["Al", 0.1913, 0.4425, 0.3609], ["H", 0.0559, 0.9296, 0.2005], ["H", 0.859, 0.3203, 0.2676], ["H", 0.1557, 0.3015, 0.2045], ["H", 0.4219, 0.1754, 0.3502], ["H", 0.5411, 0.766, 0.8382], ["H", 0.1218, 0.9499, 0.9051], ["H", 0.9777, 0.8814, 0.8556], ["H", 0.1487, 0.6964, 0.9068]]}, "structure_after_r2scan": {"lattice_angstrom": [[11.46, 0.0, 0.0], [-5.73, 9.924, 0.0], [0.0, 0.0, 26.453]], "sites_fractional": [["Mo", 0.2134, 0.7519, 0.0521], ["Se", 0.8791, 0.419, 0.9884], ["Se", 0.8807, 0.4184, 0.1142], ["Mo", 0.3814, 0.0852, 0.0529], ["Se", 0.0472, 0.7559, 0.9906], ["Se", 0.0468, 0.7506, 0.1152], ["Mo", 0.2142, 0.2529, 0.0518], ["Se", 0.8799, 0.9171, 0.9897], ["Se", 0.8781, 0.9188, 0.1154], ["Mo", 0.3803, 0.5849, 0.0521], ["Se", 0.0463, 0.2503, 0.9884], ["Se", 0.0448, 0.2513, 0.113], ["Mo", 0.5465, 0.918, 0.0517], ["Se", 0.2146, 0.5857, 0.9889], ["Se", 0.2119, 0.5836, 0.1144], ["Mo", 0.5462, 0.4182, 0.0523], ["Se", 0.2153, 0.0856, 0.9911], ["Se", 0.2147, 0.0871, 0.1158], ["Mo", 0.7128, 0.7514, 0.0524], ["Se", 0.3806, 0.4188, 0.989], ["Se", 0.3797, 0.4187, 0.1151], ["Mo", 0.8787, 0.084, 0.0514], ["Se", 0.5469, 0.7512, 0.989], ["Se", 0.5462, 0.7518, 0.1148], ["Mo", 0.7136, 0.2521, 0.0515], ["Se", 0.3798, 0.9189, 0.9892], ["Se", 0.3804, 0.9173, 0.1151], ["Mo", 0.8801, 0.5853, 0.0518], ["Se", 0.5458, 0.2515, 0.9893], ["Se", 0.5483, 0.2525, 0.1151], ["Mo", 0.0465, 0.9194, 0.0536], ["Se", 0.7129, 0.585, 0.9892], ["Se", 0.7135, 0.5847, 0.115], ["Mo", 0.046, 0.4184, 0.0508], ["Se", 0.7131, 0.085, 0.9883], ["Se", 0.7131, 0.0852, 0.1143], ["O", 0.5161, 0.842, 0.6895], ["O", 0.6306, 0.8827, 0.4536], ["O", 0.8503, 0.6333, 0.3988], ["Al", 0.3731, 0.1651, 0.6702], ["Al", 0.0207, 0.513, 0.846], ["O", 0.4632, 0.4081, 0.55], ["O", 0.2824, 0.0692, 0.4614], ["Al", 0.6776, 0.6865, 0.6209], ["O", 0.0559, 0.9512, 0.8897], ["Al", 0.1386, 0.1192, 0.7434], ["O", 0.2792, 0.0556, 0.5748], ["O", 0.0073, 0.2916, 0.666], ["O", 0.8156, 0.4108, 0.4894], ["O", 0.0183, 0.5047, 0.5923], ["O", 0.9047, 0.1248, 0.4562], ["O", 0.3943, 0.5227, 0.6691], ["Al", 0.6912, 0.8989, 0.7069], ["Al", 0.1912, 0.5329, 0.5846], ["Al", 0.9328, 0.6972, 0.7907], ["Al", 0.8707, 0.9358, 0.795], ["O", 0.4915, 0.045, 0.7535], ["O", 0.7999, 0.4249, 0.6746], ["O", 0.3546, 0.0641, 0.3605], ["Al", 0.6482, 0.3826, 0.6439], ["Al", 0.8403, 0.1563, 0.6728], ["O", 0.6643, 0.5573, 0.4679], ["O", 0.166, 0.3864, 0.4294], ["Al", 0.0092, 0.2174, 0.2773], ["Al", 0.3181, 0.3015, 0.8331], ["O", 0.3208, 0.2656, 0.636], ["Al", 0.1878, 0.9825, 0.4001], ["Al", 0.9195, 0.8103, 0.3812], ["Al", 0.1658, 0.6655, 0.4015], ["O", 0.906, 0.8135, 0.8241], ["Al", 0.7353, 0.112, 0.5729], ["O", 0.899, 0.2824, 0.2934], ["O", 0.2192, 0.3998, 0.6005], ["O", 0.4778, 0.5986, 0.4872], ["O", 0.0335, 0.8705, 0.4363], ["Al", 0.4045, 0.9415, 0.3769], ["Al", 0.8875, 0.9723, 0.6065], ["O", 0.5036, 0.0309, 0.4308], ["O", 0.4595, 0.0409, 0.5222], ["Al", 0.8945, 0.5114, 0.5472], ["Al", 0.872, 0.1859, 0.8473], ["O", 0.7074, 0.1321, 0.507], ["O", 0.9671, 0.0469, 0.2884], ["O", 0.4593, 0.8458, 0.3464], ["O", 0.0807, 0.7683, 0.7557], ["Al", 0.95, 0.8185, 0.4957], ["O", 0.7428, 0.4474, 0.5787], ["O", 0.8567, 0.3083, 0.4032], ["O", 0.0877, 0.8365, 0.6439], ["O", 0.0882, 0.2626, 0.338], ["O", 0.2252, 0.5543, 0.5191], ["O", 0.3245, 0.6748, 0.4233], ["O", 0.1007, 0.5225, 0.3558], ["Al", 0.8314, 0.2653, 0.4665], ["Al", 0.9661, 0.8863, 0.2844], ["O", 0.6995, 0.3245, 0.7652], ["Al", 0.1153, 0.9614, 0.6038], ["O", 0.069, 0.9346, 0.3426], ["O", 0.3186, 0.6861, 0.6157], ["O", 0.7987, 0.614, 0.7461], ["Al", 0.6734, 0.6595, 0.7391], ["O", 0.843, 0.7407, 0.3176], ["Al", 0.2089, 0.0786, 0.5181], ["O", 0.8316, 0.8056, 0.5943], ["O", 0.1713, 0.6027, 0.8094], ["O", 0.4512, 0.7168, 0.8373], ["O", 0.9166, 0.5391, 0.8035], ["O", 0.1601, 0.2024, 0.5022], ["O", 0.5295, 0.5003, 0.7473], ["O", 0.1812, 0.144, 0.8064], ["Al", 0.9436, 0.4136, 0.6523], ["Al", 0.494, 0.4459, 0.4846], ["O", 0.6817, 0.7426, 0.6834], ["O", 0.5983, 0.5073, 0.6317], ["O", 0.7077, 0.8257, 0.7689], ["O", 0.5695, 0.9822, 0.5924], ["Al", 0.845, 0.4738, 0.7403], ["O", 0.2284, 0.8386, 0.3927], ["O", 0.0612, 0.0795, 0.6242], ["O", 0.3963, 0.3792, 0.4276], ["O", 0.9167, 0.6562, 0.5112], ["O", 0.1619, 0.134, 0.398], ["O", 0.2296, 0.052, 0.71], ["Al", 0.4539, 0.1267, 0.4694], ["O", 0.208, 0.2824, 0.715], ["Al", 0.4862, 0.4963, 0.3752], ["O", 0.8423, 0.4756, 0.3173], ["O", 0.9272, 0.0663, 0.8448], ["Al", 0.9145, 0.3975, 0.3474], ["O", 0.8743, 0.9461, 0.3832], ["O", 0.2709, 0.7976, 0.7078], ["Al", 0.4365, 0.94, 0.7035], ["Al", 0.0986, 0.1111, 0.8659], ["Al", 0.8169, 0.5502, 0.4579], ["O", 0.5745, 0.6721, 0.3949], ["Al", 0.4807, 0.8023, 0.5837], ["Al", 0.1555, 0.6514, 0.7458], ["O", 0.5504, 0.7024, 0.5915], ["O", 0.7405, 0.0887, 0.7268], ["O", 0.0135, 0.8541, 0.2281], ["Al", 0.8039, 0.9606, 0.4395], ["Al", 0.3487, 0.4489, 0.7323], ["Al", 0.6367, 0.7056, 0.4595], ["O", 0.7944, 0.2302, 0.6221], ["Al", 0.3189, 0.5924, 0.8061], ["O", 0.3564, 0.5269, 0.3494], ["O", 0.5405, 0.236, 0.6008], ["O", 0.3084, 0.601, 0.7367], ["O", 0.443, 0.8124, 0.5194], ["O", 0.9831, 0.3494, 0.8555], ["O", 0.4579, 0.2974, 0.8132], ["O", 0.7926, 0.993, 0.6529], ["Al", 0.7687, 0.5651, 0.3363], ["O", 0.5235, 0.2934, 0.6963], ["Al", 0.3855, 0.6709, 0.6768], ["Al", 0.1561, 0.2632, 0.6471], ["O", 0.0518, 0.9444, 0.5383], ["O", 0.017, 0.5165, 0.7124], ["O", 0.7137, 0.1231, 0.8283], ["Al", 0.5836, 0.3486, 0.5501], ["O", 0.4004, 0.0235, 0.6533], ["Al", 0.0284, 0.0802, 0.3544], ["O", 0.8738, 0.0783, 0.5601], ["Al", 0.992, 0.178, 0.5129], ["O", 0.2288, 0.2575, 0.8904], ["Al", 0.4455, 0.7044, 0.3732], ["Al", 0.2215, 0.2679, 0.4393], ["Al", 0.4452, 0.0585, 0.5877], ["Al", 0.3715, 0.6633, 0.4861], ["O", 0.9831, 0.328, 0.5085], ["O", 0.3092, 0.4349, 0.8007], ["O", 0.1058, 0.3108, 0.2286], ["O", 0.0602, 0.5775, 0.4503], ["Al", 0.1023, 0.4623, 0.4725], ["Al", 0.5544, 0.3509, 0.7606], ["Al", 0.4146, 0.4379, 0.6137], ["Al", 0.1613, 0.8713, 0.7022], ["Al", 0.6553, 0.1466, 0.7716], ["O", 0.5953, 0.4685, 0.3423], ["Al", 0.5549, 0.9709, 0.4866], ["O", 0.5325, 0.2958, 0.487], ["O", 0.8065, 0.8259, 0.475], ["O", 0.0312, 0.6168, 0.8953], ["O", 0.966, 0.0111, 0.7418], ["Al", 0.182, 0.427, 0.3628], ["H", 0.0689, 0.9202, 0.2037], ["H", 0.8577, 0.3079, 0.267], ["H", 0.1578, 0.2903, 0.2058], ["H", 0.407, 0.1561, 0.3495], ["H", 0.5413, 0.7716, 0.825], ["H", 0.1195, 0.933, 0.9065], ["H", 0.9717, 0.8615, 0.8568], ["H", 0.1164, 0.6686, 0.912]]}, "definitions": "The barrier for holes is the channel's valence edge less the insulator's, and that for electrons is the insulator's conduction edge less the channel's. By our own rule, the glass's valence edge passes over one filled level for every 20 anions, which in oxides usually puts it 0.2 to 0.7 eV under the highest, and with nitrogen can put it further. Its conduction edge passes over up to as many empty levels that are spread over fewer than ten atoms.", "run_times": ["r²SCAN and HSE06 on the channel in our DFT code, 2 runs (3 to 12 atoms): 10 to 58 s each on 16 vCPUs (AMD EPYC).", "melt, quench and vibrations of the glass with PET-MAD, 6 runs (125 atoms): 1,840 to 2,189 s each on 4 vCPUs (Intel Xeon).", "r²SCAN relaxation of the glass in our DFT code, 6 runs (125 atoms): 111 to 282 s each on 16 vCPUs (AMD EPYC, Intel Xeon).", "levels of the glass in our DFT code, once with HSE06 and twice with dielectric-dependent PBE0, 6 runs (125 atoms): 141 to 354 s each on 16 vCPUs (AMD EPYC, Intel Xeon).", "melt and quench of the film with PET-MAD, 16 runs (157 atoms): 1,715 to 5,771 s each on 4 vCPUs (AMD EPYC).", "relaxation of the sheet on the film with PET-MAD and D3, 16 runs (193 atoms): 701 to 1,358 s each on 4 vCPUs (AMD EPYC).", "r²SCAN+rVV10 relaxation of the stack in our DFT code, 16 runs (193 atoms): 76 to 397 s each on 16 vCPUs (AMD EPYC, Intel Xeon)."]}